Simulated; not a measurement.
{"formula": "Li2W2O7", "space_group": "P-1", "property": "point defect", "of": {"defect": "Ta on W's site", "site": ["W", "2i", 0.1873, 0.9507, 0.8354]}, "method": {"name": "DD-RSH-CAM supercell at one k-point, with the atoms held where r²SCAN left them after a search in PBEsol, and corrected for its size", "program": "VASP 6.6.1, with our DFT code for the band gap and the permittivities, and pydefect 0.10.1 for the correction", "known_error": "Four deep acceptors' levels were 0.4 to 1.2 eV deeper than measured."}, "notes": ["Where Ta has a partly filled d or f shell, its levels are less sure, since its structures and spins come from semilocal functionals, and a hybrid too can misplace such a shell.", "This Ta has no valence electron left to give once the defect's charge is −1, so at +1 the further holes are on the host's atoms. Only the nearest neighbours are listed, so longer bonds may be left out.", "The remaining notes are on the crystal's structure and ground state.", "In a wide-gap oxide of Ti, V, Nb, Ta, Mo or W, the gap in r²SCAN is typically 0 to 15% below the measured edge of absorption, by our tests."], "caution": "Some of these results are doubtful; see the notes after them.", "values": {"host_band_gap_eV": 6.88, "stable_charges": [2, 1, 0, -1], "transition_levels": [{"charges": "+2/+1", "above_valence_band_eV": 2.03, "below_conduction_band_eV": 4.85}, {"charges": "+1/0", "above_valence_band_eV": 2.66, "below_conduction_band_eV": 4.22}, {"charges": "0/-1", "above_valence_band_eV": 2.8, "below_conduction_band_eV": 4.08}]}, "structure": {"cell": {"a": 5.06, "b": 7.049, "c": 8.33, "alpha": 69.66, "beta": 77.44, "gamma": 84.82}, "sites": [["Li", "2i", 0.3093, 0.2394, 0.4046], ["Li", "2i", 0.1409, 0.5024, 0.7666], ["W", "2i", 0.1873, 0.9507, 0.8354], ["W", "2i", 0.3017, 0.7466, 0.3221], ["O", "2i", 0.0497, 0.1063, 0.6323], ["O", "2i", 0.0799, 0.7118, 0.8679], ["O", "2i", 0.1801, 0.9144, 0.0749], ["O", "2i", 0.1789, 0.5217, 0.3201], ["O", "2i", 0.3553, 0.6868, 0.5362], ["O", "2i", 0.3529, 0.2522, 0.7999], ["O", "2i", 0.4607, 0.0623, 0.266]], "relaxed_in": "r²SCAN", "starting_structure": "a calculated one from the Materials Project"}, "ground_state": {"method": "r²SCAN", "program": "our DFT code", "energy_above_hull_meV_per_atom": 0, "magnetic_order": "none"}, "notes_on_the_results": {"notes": ["Charges from +3 to −1 were calculated, in a supercell of 88 atoms whose images lie 9.6 Å apart. There, at one mean-value k-point, away from Γ, VASP relaxed 19 defect structures with PBEsol, and then, with r²SCAN, the best at each charge that the defect held. A relaxation stops, often at its first step in the second functional, once it is predicted to gain under 4 meV more in the first or 8 meV in the second, and that gain is counted. One that runs out of steps may have up to 50 meV left. The size correction (after Kumagai and Oba) uses a static permittivity of 5.9 to 11.6 by axis. Of two sites it is on the one that is lowest at a charge of −1, by 0.33 eV in PBEsol. Its other charges were started only there, and on another site its levels may differ.", "VASP then ran DD-RSH-CAM on four of the defect's structures and on the perfect cell, with the atoms held. Those are the states that were stable in r²SCAN or might become so, with any other spin that lay lowest in PBEsol but that neither of the two could hold, and the hybrid hasn't tested any other charge. The valence-band top is the perfect cell's highest level, moved by r²SCAN's step from its k-point to the true top, and the gap of 6.9 eV is DD-RSH-CAM's by our DFT code. These values leave out spin–orbit coupling, which narrows the ground state's gap by 0.03 eV. DD-RSH-CAM's share of exact exchange falls from 100% at short range to 29% at long range, which is the inverse of the crystal's electronic permittivity, and is half way between at 0.4 Å. Where a band edge is made of d levels whose shell isn't full, DD-RSH-CAM's gap can be far too wide: by 1 to 3 eV in the monoxides from MnO to NiO (Liu et al., 2020, J. Phys.: Condens. Matter 32, 015502). In our tests it is 0.7 eV too wide in TiO₂, whose shell is empty, and in LiCoO₂, whose cobalt has no moment, it is 6.5 eV where HSE06 gives 4.2.", "As the Fermi level rises through the gap, the defect's charge goes from +2 to +1, then 0, then −1. (+2/+1) lies 2.03 eV above the valence-band top and 4.85 eV below the conduction-band bottom. (+1/0) lies 2.66 eV above the valence-band top and 4.22 eV below the conduction-band bottom. (0/−1) lies 2.80 eV above the valence-band top and 4.08 eV below the conduction-band bottom.", "Counting from the valence-band top, the study from r²SCAN's energies, in HSE06's gap of 5.1 eV, has (+2/+1) at 0.72 eV; (+1/−1) at 1.34 eV. That puts (+2/+1) 4.39 eV and (+1/−1) 3.77 eV below HSE06's conduction-band bottom.", "At a charge of −1, it has 5 O at 1.78 to 2.16 Å, where W had 5 O at 1.73 to 2.12 Å. At a charge of 0, with one unpaired electron and 81% of the atoms' spin on one O, it has 6 O at 1.87 to 2.15 Å, where W had 6 O at 1.73 to 2.25 Å. At a charge of +1, it has 6 O at 1.93 to 2.03 Å, where W had 5 O at 1.73 to 2.12 Å, and lies 0.3 Å off the site, and 2 O atoms have moved 0.7 to 0.9 Å off their sites, and two O have formed a bond of 1.52 Å. At a charge of +2, with one unpaired electron and 94% of the atoms' spin on two O, it has 6 O at 1.89 to 2.19 Å, where W had 5 O at 1.73 to 2.12 Å, and lies 0.4 Å off the site, and one O atom has moved 1.1 Å off its site, and two O have formed a bond of 1.35 Å.", "At a charge of +2, DD-RSH-CAM leaves a force of 1.8 eV/Å, net of any in the perfect cell, on an atom, so that state might gain up to some tenths of an eV by relaxing.", "The charge 0 is stable by only 0.07 eV, which is within this method's error, so it may not be stable at all. In the study in r²SCAN, the last hole at a charge of +2 is bound hardly more deeply, if at all, than one that traps itself in the perfect crystal, which gains 0.91 eV with its self-interaction avoided. So it may belong or pass to the host, and that charge may not be stable.", "The remaining notes are on the crystal's structure and ground state.", "The crystal's relaxation moved far from the starting structure."]}, "run_times": {"this_property": ["Our DFT code, r²SCAN DFPT permittivity and Born charges with their ground state (22 atoms, 45 k-points, further k-points of its own for the field's response): 15 s on 16 vCPUs (AMD EPYC).", "Our DFT code, RPA@r²SCAN dielectric matrix at one q-point with its ground state (22 atoms, 2 k-points, 1,134 empty bands, 150 eV screening cutoff): 20 s on 16 vCPUs (AMD EPYC).", "Our DFT code, DD-RSH-CAM single point (22 atoms, 24 k-points): 59 s on 16 vCPUs (AMD EPYC).", "Our DFT code, DD-RSH-CAM's screened stand-in single point with band energies (22 atoms, 24 k-points, bands at 4 k-points): 1.9 min on 16 vCPUs (AMD EPYC).", "Our DFT code, r²SCAN single point (22 atoms, 45 k-points): 18 s on 4 vCPUs (AMD EPYC).", "Our DFT code, HSE06 single point with band energies (22 atoms, 24 k-points, bands at 4 k-points): 87 s on 16 vCPUs (AMD EPYC).", "Our DFT code, r²SCAN single point with band energies (22 atoms, 72 k-points, bands at 4 k-points): 10 s on 16 vCPUs (AMD EPYC).", "Our DFT code, r²SCAN DFPT Γ-point phonons, permittivity and Born charges with their ground state (22 atoms, 45 k-points, further k-points of its own for the field's response): 45 s on 16 vCPUs (AMD EPYC).", "pydefect, finite-size charge corrections, 23 runs: 2 to 4 s each on 4 vCPUs (AMD EPYC), summing to 64 s.", "Its runs, timed or not, include those on the perfect crystal, and the semilocal search for the defect's structures."]}}